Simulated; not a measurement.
{"formula": "CuZn2AlS4", "space_group": "I-42m", "property": "point defect", "of": {"defect": "Al vacancy"}, "method": {"name": "HSE06 supercell at one k-point, with the atoms held where r²SCAN left them after a search in PBEsol, and corrected for its size", "program": "VASP 6.6.1, with our DFT code for the band gap and the permittivities, and pydefect 0.10.1 for the correction", "known_error": "This sort of defect wasn't checked systematically, but donors' levels deeper than 0.1 eV were 0.3 eV from measured ones on average, and anion vacancies' 0.5 eV."}, "notes": ["At a charge of −1 or above, the vacancy's holes can bond the anions around it in many ways. So further starting structures brought those anions together, or moved one towards the empty site. The most promising new structures, if any, were also relaxed in r²SCAN, and count where it finds them clearly lower. A still lower one isn't ruled out.", "Only the nearest neighbours are listed, so longer bonds may be left out.", "The remaining notes are on the crystal's structure and ground state.", "r²SCAN puts Cu's and Ag's filled d levels too high, so such a compound's gap is typically 0.6 to 1.1 eV too narrow, and can close."], "caution": "Some of these results are doubtful; see the notes after them.", "structure": {"cell": {"a": 5.343, "c": 10.63}, "sites": [["Cu", "2a", 0, 0, 0], ["Zn", "4d", 0, 0.5, 0.25], ["Al", "2b", 0, 0, 0.5], ["S", "8i", 0.2463, 0.2463, 0.3786]], "relaxed_in": "r²SCAN", "starting_structure": "a calculated one, made by putting other elements into a structure from the Materials Project or the Crystallography Open Database and relaxing it with the learned potential PET-OMat"}, "values": {"host_band_gap_eV": 3.08, "stable_charges": null, "transition_levels": [{"charges": "+2/+1", "above_valence_band_eV": null, "below_conduction_band_eV": null}, {"charges": "+1/0", "above_valence_band_eV": null, "below_conduction_band_eV": null}, {"charges": "0/-1", "above_valence_band_eV": null, "below_conduction_band_eV": null}, {"charges": "-1/-2", "above_valence_band_eV": null, "below_conduction_band_eV": null}, {"charges": "-2/-3", "above_valence_band_eV": 1.76, "below_conduction_band_eV": 1.32}]}, "ground_state": {"method": "r²SCAN", "program": "our DFT code", "energy_above_hull_meV_per_atom": 1, "magnetic_order": "none"}, "notes_on_the_results": {"notes": ["Charges from +3 to −3 were calculated, in a supercell of 48 atoms whose images lie 10.0 Å apart. There, at one mean-value k-point, away from Γ, VASP relaxed 39 defect structures with PBEsol, and then, with r²SCAN, the best at each charge that the defect held. A relaxation stops, often at its first step in the second functional, once it is predicted to gain under 4 meV more in the first or 8 meV in the second, and that gain is counted. One that runs out of steps may have up to 50 meV left. The size correction (after Kumagai and Oba) uses a static permittivity of 8.3.", "VASP then ran HSE06 on eight of the defect's structures and on the perfect cell, with the atoms held. Those are the states that were stable in r²SCAN or might become so, and the hybrid hasn't tested any other charge. The valence-band top is the perfect cell's highest level, moved by r²SCAN's step from its k-point to the true top, and the gap of 3.1 eV is HSE06's by our DFT code.", "The study in r²SCAN has these doubts. The closed shell at a charge of +1 came out unstable beside a stable open one, from whose structure it wasn't started. So a lower form or spin of it may have been missed, and its energy and levels aren't settled. With the Fermi level at the conduction-band bottom, Zn on Al's site and a distant vacancy of Zn together may cost less, so there this vacancy may turn into such a pair. The hybrid ran only on its structures, so a level beside a charge of +1 isn't settled here either.", "A hybrid can put a charge's structures and spins in another order than r²SCAN does, and tends to favour bonds between anions. So any other one that r²SCAN had relaxed was to be repeated too, if by r²SCAN's differences of energy it would come within 0.2 eV of being stable in HSE06, or within 0.8 eV where it has more such bonds than r²SCAN's choice. That added three runs, at a charge of +2, +1 and −1. For the charge of −1, a state with one more such bond and no unpaired electron lies 0.21 eV below the first one that HSE06 ran, and takes its place. r²SCAN had put it 0.64 eV above its own choice.", "The level (−2/−3) lies 1.76 eV above the valence-band top and 1.32 eV below the conduction-band bottom.", "At a charge of −3, its 4 nearest S (at first 2.26 Å away) move about 0.05 Å inwards. At a charge of −2, with one unpaired electron and 77% of the atoms' spin on two S and two Cu, its 4 nearest S (at first 2.26 Å away) move about 0.05 Å inwards. At a charge of −1, its 4 nearest S (at first 2.26 Å away) move by up to 0.5 Å inwards, and two S have formed a bond of 2.12 Å. At a charge of 0, with one unpaired electron and 82% of the atoms' spin on two S and two Cu, its 4 nearest S (at first 2.26 Å away) move by up to 0.5 Å inwards, and two S have formed a bond of 2.12 Å. At a charge of +1, one S atom nearby moves 2.0 Å, into the empty site, and then has 2 S at 2.12 Å. At a charge of +2, with one unpaired electron and 69% of the atoms' spin on two S, one S atom nearby moves 2.2 Å, into the empty site, and then has 2 S at 2.11 Å.", "At a charge of +3, HSE06 leaves a force of 0.7 eV/Å, net of any in the perfect cell, on an atom of a localised state that misses being stable by 0.36 eV, so that state might gain up to some tenths of an eV by relaxing.", "HSE06 often makes so wide a gap too narrow, by a few tenths of an eV or, in the widest, by over 2 eV, so levels may lie further from one edge or both than is given, and one just inside the true gap may be missed.", "Separate calculations, on this crystal or similar ones, suggest that, at a charge of 0, −1, −2 or −3, the vacancy may have a lower structure than this search found, in which an atom of another element has left its own site for the empty one. So the values that this is estimated to change most aren't given, and others may be off by some tenths of an eV. The other values and notes are for the structures that were found, which may persist behind a barrier that wasn't calculated."]}, "run_times": {"this_property": ["Our DFT code, r²SCAN single point (8 atoms, 75 k-points): 4 s on 4 vCPUs (AMD EPYC).", "Our DFT code, HSE06 single point (8 atoms, 75 k-points): 24 s on 16 vCPUs (AMD EPYC).", "Our DFT code, r²SCAN single point with band energies (8 atoms, 147 k-points, bands at 4 k-points): 7 s on 4 vCPUs (AMD EPYC).", "Our DFT code, r²SCAN DFPT Γ-point phonons, permittivity and Born charges with their ground state (8 atoms, 5×5×5 k-mesh, further k-points of its own for the field's response): 45 s on 4 vCPUs (AMD EPYC 9R45).", "pydefect, finite-size charge corrections, 60 runs: 2 to 4 s each on 4 vCPUs, summing to 2.2 min.", "Its runs, timed or not, include those on the perfect crystal, and the semilocal search for the defect's structures."]}}